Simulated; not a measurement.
{"formula": "TaVO5", "space_group": "P2_1/c", "property": "point defect", "of": {"defect": "interstitial Ta"}, "method": {"name": "DD-RSH-CAM supercell at one k-point, with the atoms held where r²SCAN left them after a search in PBEsol, and corrected for its size", "program": "Our DFT code for the hybrid's energies, with VASP 6.6.1 for the search and the defect's orbitals, our DFT code for the band gap and the permittivities, and pydefect 0.10.1 for the correction", "known_error": "This sort of defect wasn't checked systematically, but donors' levels deeper than 0.1 eV were 0.4 eV from measured ones on average, and anion vacancies' 0.2 eV. Those checks against measurement, and any on this hybrid's levels in the notes, took its energies from VASP, and weren't repeated with our DFT code's, which are used here."}, "notes": ["Charges from +5 to +1 were calculated, in a supercell of 112 atoms whose images lie 11.1 Å apart. There, at one mean-value k-point, away from Γ, VASP relaxed 14 defect structures with PBEsol, and then, with r²SCAN, the best at each charge that the defect held. A relaxation stops, often at its first step in the second functional, once it is predicted to gain under 4 meV more in the first or 8 meV in the second, and that gain is counted. One that runs out of steps may have up to 50 meV left. The size correction (after Kumagai and Oba) uses a static permittivity of 25 to 44 by axis.", "Each charge's spin was chosen at a k-point that splits degenerate levels, and in PBEsol unless another came close there, so a higher one may be the true one. Only its likeliest places were calculated, so a lower one may have been missed. Only the nearest neighbours are listed, so longer bonds may be left out.", "The remaining notes are on the crystal's structure and ground state.", "In our tests on thirteen oxides of pentavalent V, the gap in r²SCAN was from 13% narrower than the measured one to 30% wider, and more often wider."], "caution": "Some of these results are doubtful; see the notes after them.", "structure": {"cell": {"a": 13.778, "b": 5.53, "c": 13.901, "beta": 120.34}, "sites": [["Ta", "4e", 0.0587, 0.2472, 0.3578], ["Ta", "4e", 0.4413, 0.7486, 0.7991], ["V", "4e", 0.1544, 0.7406, 0.562], ["V", "4e", 0.3457, 0.2424, 0.9076], ["O", "4e", 0.0054, 0.5197, 0.2604], ["O", "4e", 0.0768, 0.7452, 0.1268], ["O", "4e", 0.1194, 0.5251, 0.9724], ["O", "4e", 0.128, 0.0237, 0.9925], ["O", "4e", 0.2045, 0.248, 0.3654], ["O", "4e", 0.2953, 0.7425, 0.1611], ["O", "4e", 0.3749, 0.522, 0.3669], ["O", "4e", 0.378, 0.0234, 0.3509], ["O", "4e", 0.423, 0.2371, 0.5499], ["O", "4e", 0.4971, 0.0192, 0.757]], "relaxed_in": "r²SCAN", "starting_structure": "a calculated one from the Materials Project"}, "values": {"host_band_gap_eV": 5.13, "stable_charges": null, "transition_levels": [{"charges": "+5/+4", "above_valence_band_eV": 2.83, "below_conduction_band_eV": 2.3}, {"charges": "+4/+3", "above_valence_band_eV": null, "below_conduction_band_eV": null}, {"charges": "+3/+2", "above_valence_band_eV": null, "below_conduction_band_eV": null}, {"charges": "+2/+1", "above_valence_band_eV": null, "below_conduction_band_eV": null}, {"charges": "+1/0", "above_valence_band_eV": null, "below_conduction_band_eV": null}]}, "ground_state": {"method": "r²SCAN", "program": "our DFT code", "energy_above_hull_meV_per_atom": 0, "magnetic_order": "none"}, "notes_on_the_results": {"notes": ["VASP then ran DD-RSH-CAM on four of the defect's structures and on the perfect cell, with the atoms held. Those are the states that were stable in r²SCAN or might become so, with any other spin that lay lowest in PBEsol but that neither of the two could hold, and the hybrid hasn't tested any other charge. The valence-band top is the perfect cell's highest level, moved by r²SCAN's step from its k-point to the true top, and the gap of 5.1 eV is DD-RSH-CAM's by our DFT code. These values leave out spin–orbit coupling, which hardly changes the ground state's gap. DD-RSH-CAM's share of exact exchange falls from 100% at short range to 23% at long range, which is the inverse of the crystal's electronic permittivity, and is half way between at 0.4 Å. Where a band edge is made of d levels whose shell isn't full, DD-RSH-CAM's gap can be far too wide: by 1 to 3 eV in the monoxides from MnO to NiO (Liu et al., 2020, J. Phys.: Condens. Matter 32, 015502). In our tests it is 0.7 eV too wide in TiO₂, whose shell is empty, and in LiCoO₂, whose cobalt has no moment, it is 6.5 eV where HSE06 gives 4.2. Our DFT code then ran each of VASP's DD-RSH-CAM supercells again, with its own PAW files, starting from VASP's spins, and sought no other spin. The hybrid's energies and forces, the potentials for its size corrections and the perfect cell's levels are all our DFT code's. VASP's runs give only the shapes and heights of the defect's orbitals, which decide whether a state counts, and the atoms' shares of the spin.", "As the Fermi level rises through the gap, the defect's charge seems to go from +5 to +4, then +3, then +2, then +1, then 0. (+5/+4) lies 2.83 eV above the valence-band top and 2.30 eV below the conduction-band bottom. (+4/+3) isn't settled: at a charge of +3, a further electron may well be held like the one before it, but this method can't show by how much. (+3/+2) isn't settled: at a charge of +3, a further electron may well be held like the one before it, but this method can't show by how much. (+2/+1) isn't settled: at a charge of +2, a further electron may well be held like the one before it, but this method can't show by how much. (+1/0) isn't settled: at a charge of +1, a further electron may well be held like the one before it, but this method can't show by how much. It isn't known whether the defect can turn negative.", "Counting from the valence-band top, the study from r²SCAN's energies, in HSE06's gap of 3.6 eV, has (+5/+4) at 2.67 eV; (+4/+3) not settled; (+3/+2) not settled; (+2/+1) not settled; (+1/0) not settled. That puts (+5/+4) 0.94 eV below HSE06's conduction-band bottom. That study's energy at a charge of +4 isn't plain r²SCAN's, whose self-interaction tends to spread a carrier. The trapped electron's energy is taken from its orbital, as calculated in the same structure without that carrier. Not all of that study's levels are settled. That study's figures are by VASP.", "At a charge of +4, with one unpaired electron and 87% of the atoms' spin on one V, it has 6 O at 1.89 to 2.23 Å, and one O atom has moved 1.2 Å towards it. At a charge of +5, it has 6 O at 1.89 to 2.21 Å, and one O atom has moved 1.2 Å towards it.", "At a charge of +4, DD-RSH-CAM leaves a force of 2.3 eV/Å, net of any in the perfect cell, on an atom, so that state might gain up to some tenths of an eV by relaxing. With self-interaction taken out, the study in r²SCAN traps an electron 0.94 eV from the conduction-band bottom, at a charge of +4. Methods can differ by half an eV or more on such a carrier, even on one structure.", "Where Ta has a partly filled d or f shell, its levels are less sure, since its structures and spins come from semilocal functionals, and a hybrid too can misplace such a shell. At a charge of +5 the correction for the cell's size is 1.1 eV. It takes the charge as a point, and hasn't been tested here at so high a charge, so what rests on that state is less sure than usual.", "These further numbers aren't settled. By DD-RSH-CAM's own states, at +5, +4 and +3, (+4/+3) lies 2.15 eV inside the conduction band."]}, "run_times": {"this_property": ["Our DFT code, r²SCAN DFPT permittivity and Born charges with their ground state (56 atoms, 16 k-points, further k-points of its own for the field's response): 1.9 min on 16 vCPUs (AMD EPYC).", "Our DFT code, RPA@r²SCAN dielectric matrix at one q-point with its ground state (56 atoms, 2 k-points, 3,813 empty bands, 100 eV screening cutoff): 9.1 min on 16 vCPUs (AMD EPYC).", "Our DFT code, DD-RSH-CAM single point (56 atoms, 8 k-points): 6.3 min on 32 vCPUs (AMD EPYC).", "Our DFT code, HSE06 single point (56 atoms, 8 k-points): 3.6 min on 32 vCPUs (AMD EPYC).", "Our DFT code, r²SCAN single point with band energies (56 atoms, 30 k-points, bands at 4 k-points): 22 s on 16 vCPUs (AMD EPYC).", "Our DFT code, r²SCAN DFPT Γ-point phonons, permittivity and Born charges with their ground state (56 atoms, 16 k-points, further k-points of its own for the field's response): 8.1 min on 16 vCPUs (AMD EPYC).", "pydefect, finite-size charge corrections, 29 runs: 2 to 5 s each on 4 vCPUs, summing to 80 s.", "pydefect, finite-size charge corrections, 4 runs: 2 to 4 s each on 16 vCPUs (AMD EPYC), summing to 12 s.", "Our DFT code, DD-RSH-CAM single point of a supercell, 4 runs (113 atoms, 1 k-point): from 3.4 min to 28 min (spin-polarised) on 16 vCPUs (Intel Xeon), summing to 57 min.", "Our DFT code, DD-RSH-CAM single point of a supercell (112 atoms, 1 k-point): 12 min on 4 vCPUs (Intel Xeon).", "Its runs, timed or not, include those on the perfect crystal, and the semilocal search for the defect's structures."]}}